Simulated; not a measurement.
{"material": "Ta₂AlC on 6H-SiC(000-1)", "family": "contacts to silicon carbide", "design": {"semiconductor": "6H-SiC", "face": "(000-1)", "contact": "Ta2AlC"}, "name": "Ta₂AlC on 6H-SiC(000-1)", "semiconductor": "6H-SiC", "semiconductor_face": "(000-1)", "contact": "Ta2AlC", "contact_structure": "MAX phase", "contact_space_group": "P6_3/mmc", "spin": "none, so any magnetic order is left out", "terminating_element": null, "segregated_element": null, "method": "Periodic cells of alternating semiconductor and contact, each with two interfaces and its own orientation of the contact, which takes the strain. The learned potential PET-MAD chose each cell's endings and arrangement. Our DFT code then relaxed all but the semiconductor's middle in r²SCAN (PAW, 480 eV). A barrier joins r²SCAN's Fermi level to the bulk's HSE06 band edges through the electrostatic potential in that middle, with spin–orbit coupling in the valence edge. It is the named face's, and the interface energy is the mean of that face's and the opposite one's. The interface energy is against the bulk semiconductor and the strained contact, whose strain energy is the learned potential's, at the chemical potentials given, which are in the middle of any range that is left free, and against the pure element for any added atoms. That with no reservoir has each cell at the potentials that favour it least, of those that the two crystals allow. A relaxation has settled once its forces are under 0.12 eV/Å and the next step promises under 0.03 eV, or once they are under 0.35 eV/Å and two steps have gained under 0.03 eV.", "check_against_measurements": {"summary": "This method failed its comparison with measurements on such contacts. Against 8 published barriers of cleanly laid or reacted contacts on bare 6H-SiC, it was 0.39 eV off (root mean square), and 0.18 eV too high on average. Seven more, on oxygen-covered 3C-SiC, were 0.71 eV too low. Over all 15, the difference between two contacts was 0.51 eV off, which is worse than the 0.41 eV of predicting none, and had the right sign in only 12 of 23 pairs that differ by 0.2 eV or more. Most compounds, and interface energies, are unchecked. The calculated gaps are 0.11 to 0.14 eV under the measured ones in Hara's thesis (Kyoto University). So these values are this method's, and aren't known to be a real contact's.", "properties": {}}, "notes": ["with one cell, the barrier is that of the arrangement found, and another search could give a different one", "on this polar face the barrier is rough, as the potential's slope in the semiconductor's middle is followed in a straight line to the face", "every interface is clean and at 0 K; the search lets the outer 3 to 4 Å of each crystal mix, which for a reactive metal can take up most or all of the contact, as that may be only 11 Å thick", "the search is short and can miss the lowest arrangement, and the barriers have no image lowering or band bending", "the k-mesh is shifted to leave out the zone's centre, so states at a band's very edge aren't sampled; a negative barrier means that the Fermi level lies in the band, and its size is rough", "VASP supplied the band edges' small steps from the k-mesh to the true extrema, and the spin–orbit shift", "the search could add or remove outer atoms, so the element that meets the contact needn't be the one that usually ends this face"], "electron_barrier_eV": 0.1, "hole_barrier_eV": 2.81, "hse06_band_gap_eV": 2.91, "interface_energy_J_per_m2": 0.62, "interface_energy_with_no_reservoir_J_per_m2": 2.0, "values_are": "means over the cells", "cells_without_a_result": 0, "barrier_standard_error_eV": 0.27, "barrier_standard_error_is": "from the 0.27 eV by which such a contact's cells usually scatter", "chemical_potentials_against_the_elements_eV": {"Si": -0.36, "C": -0.36, "Ta": -0.53, "Al": -1.07}, "cells": [{"contact_face": "(0001)", "contact_strains_percent": [0.0, 0.0], "area_angstrom2": 24.6, "formula": "C36Al9Si27Ta24", "electron_barrier_eV": 0.1, "hole_barrier_eV": 2.81, "interface_energy_J_per_m2": 0.62, "rough_electron_barrier_at_the_opposite_face_eV": 0.16, "k_mesh": [6, 6, 1], "largest_force_eV_per_angstrom": 0.078, "relaxation_settled": true, "thickest_mixed_layer_angstrom": 0.0, "contact_atoms": 45, "contact_atoms_over_3.6_angstrom_from_the_semiconductors": 39, "structure_from_the_learned_potential": {"lattice_angstrom": [[4.615, 2.664, 0.0], [-4.615, 2.664, 0.0], [0.003, -1.797, 47.579]], "species": ["Ta", "Ta", "Ta", "C", "C", "C", "Ta", "Ta", "Ta", "Si", "Si", "Si", "C", "C", "C", "Si", "Si", "Si", "C", "C", "C", "Si", "Si", "Si", "C", "C", "C", "Si", "Si", "Si", "C", "C", "C", "Si", "Si", "Si", "C", "C", "C", "Si", "Si", "Si", "C", "C", "C", "Si", "Si", "Si", "C", "C", "C", "Si", "Si", "Si", "C", "C", "C", "Si", "Si", "Si", "Ta", "Ta", "Ta", "C", "C", "C", "Ta", "Ta", "Ta", "Al", "Al", "Al", "Ta", "Ta", "Ta", "C", "C", "C", "Ta", "Ta", "Ta", "Al", "Al", "Al", "Ta", "Ta", "Ta", "C", "C", "C", "Ta", "Ta", "Ta", "Al", "Al", "Al"], "cartesian_positions_angstrom": [[-0.002, 1.784, -14.929], [3.074, 1.784, -14.929], [1.536, 4.449, -14.929], [-1.539, 2.671, -13.681], [1.537, 2.671, -13.681], [4.614, 2.671, -13.681], [1.537, 0.894, -12.413], [3.076, 3.559, -12.413], [-0.001, 3.559, -12.413], [1.536, 4.442, -10.36], [-0.002, 1.778, -10.36], [-1.541, 4.442, -10.36], [-0.002, 3.553, -9.764], [-3.079, 3.553, -9.764], [3.074, 3.553, -9.764], [-0.001, 3.554, -7.859], [3.077, 3.554, -7.859], [1.537, 0.89, -7.859], [1.538, 2.666, -7.261], [-1.539, 2.666, -7.261], [0.0, 5.33, -7.261], [-1.537, 2.664, -5.345], [0.002, 0.001, -5.345], [1.538, 2.665, -5.345], [1.54, 0.888, -4.729], [-1.538, 0.887, -4.73], [-0.0, 3.553, -4.73], [1.538, 0.888, -2.831], [-1.538, 0.888, -2.831], [0.0, 3.553, -2.831], [0.0, 1.776, -2.204], [1.538, 4.441, -2.204], [-1.538, 4.441, -2.204], [0.0, 1.776, -0.317], [1.538, 4.441, -0.317], [-1.538, 4.441, -0.317], [-1.538, 2.664, 0.307], [0.0, 0.0, 0.307], [1.538, 2.664, 0.307], [-1.538, 2.664, 2.2], [0.0, 0.0, 2.2], [1.538, 2.664, 2.2], [0.0, 1.776, 2.831], [1.538, 4.441, 2.831], [-1.538, 4.441, 2.831], [-0.001, 1.774, 4.711], [1.538, 4.439, 4.711], [-1.539, 4.438, 4.711], [1.538, 0.886, 5.351], [-1.54, 0.885, 5.351], [0.0, 3.55, 5.351], [1.538, 0.885, 7.227], [-1.538, 0.884, 7.227], [-0.0, 3.549, 7.228], [-1.538, 2.661, 7.861], [0.0, -0.003, 7.861], [1.538, 2.661, 7.861], [-1.538, 2.664, 9.723], [0.003, 0.0, 9.723], [1.541, 2.662, 9.723], [3.08, 1.778, 11.664], [-3.074, 1.777, 11.664], [0.003, 1.778, 11.664], [1.542, 0.888, 12.929], [-1.535, 0.888, 12.929], [0.004, 3.552, 12.929], [0.002, -0.0, 14.189], [1.541, 2.664, 14.189], [-1.536, 2.664, 14.189], [3.074, 1.772, 16.439], [-0.003, 1.772, 16.439], [-3.079, 1.772, 16.439], [1.539, 2.66, 18.678], [-1.537, 2.66, 18.678], [0.001, -0.005, 18.678], [-1.536, 0.882, 19.93], [0.002, 3.546, 19.93], [-3.074, 3.546, 19.93], [-1.536, 4.435, 21.186], [0.002, 1.77, 21.186], [-3.074, 1.77, 21.186], [1.534, 2.656, 23.431], [-1.542, 2.656, 23.431], [-0.004, -0.008, 23.431], [3.076, 1.769, 25.673], [-0.0, 1.769, 25.673], [-3.077, 1.769, 25.673], [-1.536, 0.879, 26.925], [0.002, 3.544, 26.925], [1.54, 0.879, 26.925], [1.54, 2.655, 28.183], [-1.537, 2.655, 28.183], [0.001, -0.009, 28.183], [3.074, 1.764, 30.42], [-0.003, 1.764, 30.42], [-3.08, 1.764, 30.42]]}, "structure_relaxed_in_r2scan": {"lattice_angstrom": [[4.615, 2.664, 0.0], [-4.615, 2.664, 0.0], [-0.0, -1.788, 47.551]], "species": ["Ta", "Ta", "Ta", "C", "C", "C", "Ta", "Ta", "Ta", "Si", "Si", "Si", "C", "C", "C", "Si", "Si", "Si", "C", "C", "C", "Si", "Si", "Si", "C", "C", "C", "Si", "Si", "Si", "C", "C", "C", "Si", "Si", "Si", "C", "C", "C", "Si", "Si", "Si", "C", "C", "C", "Si", "Si", "Si", "C", "C", "C", "Si", "Si", "Si", "C", "C", "C", "Si", "Si", "Si", "Ta", "Ta", "Ta", "C", "C", "C", "Ta", "Ta", "Ta", "Al", "Al", "Al", "Ta", "Ta", "Ta", "C", "C", "C", "Ta", "Ta", "Ta", "Al", "Al", "Al", "Ta", "Ta", "Ta", "C", "C", "C", "Ta", "Ta", "Ta", "Al", "Al", "Al"], "cartesian_positions_angstrom": [[-0.001, 1.778, -14.974], [3.076, 1.778, -14.974], [1.538, 4.442, -14.974], [-1.539, 2.668, -13.742], [1.537, 2.668, -13.742], [4.614, 2.668, -13.742], [1.538, 0.892, -12.481], [3.076, 3.556, -12.481], [-0.0, 3.556, -12.481], [1.537, 4.441, -10.392], [-0.001, 1.777, -10.392], [-1.54, 4.441, -10.392], [-0.001, 3.553, -9.738], [-3.078, 3.553, -9.738], [3.076, 3.553, -9.738], [-0.0, 3.553, -7.865], [3.077, 3.553, -7.865], [1.538, 0.889, -7.865], [1.538, 2.666, -7.241], [-1.539, 2.665, -7.241], [-0.0, 5.33, -7.241], [-1.538, 2.665, -5.349], [-0.0, -0.0, -5.349], [1.538, 2.664, -5.349], [1.538, 0.888, -4.716], [-1.539, 0.889, -4.716], [0.0, 3.552, -4.716], [1.538, 0.888, -2.831], [-1.538, 0.888, -2.831], [0.0, 3.553, -2.831], [0.0, 1.776, -2.204], [1.538, 4.441, -2.204], [-1.538, 4.441, -2.204], [0.0, 1.776, -0.317], [1.538, 4.441, -0.317], [-1.538, 4.441, -0.317], [-1.538, 2.664, 0.307], [0.0, 0.0, 0.307], [1.538, 2.664, 0.307], [-1.538, 2.664, 2.2], [0.0, 0.0, 2.2], [1.538, 2.664, 2.2], [0.0, 1.776, 2.831], [1.538, 4.441, 2.831], [-1.538, 4.441, 2.831], [0.001, 1.775, 4.725], [1.539, 4.44, 4.725], [-1.538, 4.44, 4.725], [1.539, 0.887, 5.355], [-1.538, 0.887, 5.354], [0.001, 3.551, 5.354], [1.538, 0.884, 7.246], [-1.539, 0.884, 7.246], [-0.0, 3.548, 7.245], [-1.538, 2.66, 7.87], [-0.0, -0.004, 7.87], [1.538, 2.66, 7.87], [-1.537, 2.658, 9.754], [-0.002, -0.008, 9.754], [1.537, 2.66, 9.754], [3.075, 1.784, 11.654], [-3.077, 1.784, 11.654], [-0.0, 1.784, 11.654], [1.537, 0.888, 12.932], [-1.539, 0.888, 12.932], [-0.001, 3.553, 12.932], [-0.001, -0.005, 14.179], [1.537, 2.66, 14.179], [-1.539, 2.66, 14.179], [3.077, 1.774, 16.415], [-0.0, 1.774, 16.415], [-3.077, 1.774, 16.415], [1.538, 2.667, 18.645], [-1.539, 2.667, 18.645], [-0.001, 0.002, 18.645], [-1.539, 0.884, 19.908], [-0.001, 3.549, 19.908], [-3.078, 3.549, 19.908], [-1.539, 4.428, 21.166], [-0.001, 1.763, 21.166], [-3.078, 1.763, 21.166], [1.538, 2.661, 23.393], [-1.539, 2.661, 23.393], [-0.0, -0.004, 23.393], [3.075, 1.761, 25.623], [-0.001, 1.761, 25.623], [-3.078, 1.761, 25.623], [-1.54, 0.881, 26.881], [-0.002, 3.545, 26.881], [1.537, 0.881, 26.881], [1.537, 2.663, 28.137], [-1.54, 2.663, 28.137], [-0.001, -0.001, 28.137], [3.076, 1.768, 30.363], [-0.001, 1.768, 30.363], [-3.077, 1.768, 30.363]]}}], "notes_on_the_results": {"notes": ["the search could add or remove atoms at the chemical potentials given, as if from a reservoir, and the interface energy includes what that gained; had the two crystals been their only source, with pure elements left over, the same cells would give 2.00 J/m², or less if those elements reacted in turn"]}, "run_times": ["structure search with the learned potential PET-MAD, 2 runs (96 to 195 atoms): 435 to 838 s each on 16 vCPUs (AMD EPYC, Intel Xeon).", "r²SCAN relaxation in our DFT code (96 atoms): 247 s on 16 vCPUs (Intel Xeon).", "r²SCAN single point in our DFT code (96 atoms): 284 s on 16 vCPUs (Intel Xeon)."]}